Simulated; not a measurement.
{"material": "AlN with Sr on 4.17% of the cation sites and Si on 4.17% of the cation sites, stress-free", "series": ["AlN with 2 X on cation sites and 2 Si on cation sites, in a cell of 48 formula units, stress-free: the element X changes", "AlN with 2 Sr on cation sites and 2 X on cation sites, in a cell of 48 formula units, stress-free: the element X changes", "AlN with n Sr on cation sites and n Si on cation sites, in a cell of 48 formula units, stress-free: the number n changes"], "method": "Plane-wave PAW DFT in our DFT code, with static nuclei, in a neutral periodic cell of 48 formula units, Al44Sr2Si2N48. Structures were searched with the learned potential PET-MAD, which also proposed the steps, and relaxed on r²SCAN+rVV10's forces at the k-point (¼, ¼, ¼). Values in r²SCAN, PBEsol and LDA are each relaxed again in that functional, on its own lattice, and HSE06's are single points on the r²SCAN+rVV10 structures. Energies, gaps and charges are taken on four k-points that include Γ, after a search for lower electronic states, which also tries spin in the main method, and in the others if the gap is narrow. A gap is between the last filled and the first empty level there, a defect's included. The smooth cutoff is centred at 570 eV, or 510 eV in HSE06. The cell's size and c/a are free, and it keeps its hexagonal shape. The cations are in one fixed quasi-random arrangement. Coordinations are Hoppe's effective ones, with their weighted bond lengths. The dopants' and vacancies' sites aren't searched again in the reversed state, so it can differ in energy. Uniform reversal is a climbing elastic band on which the columns of atoms along c are held in step. The atoms are otherwise free. A barrier is its top over the starting state. That top wasn't tested for a second unstable direction, so a lower way may lie beside it. The polarisation is half the charge that a reversal moves along c, by Berry phases. Those phases, and the images' and the reversed state's energies, are at (¼, ¼, ¼). The steepest slope is the field along c at which the band's own path would run downhill throughout. Nothing is relaxed in a field, so it only estimates the intrinsic coercive field. Real films switch by nuclei and moving walls, at lower fields. The free path holds no atoms, and its barrier depends on the cell's size. It was searched with PET-MAD, on which its way between the saddles rests. The other methods have only the saddle that is highest in the main one.", "known_errors": ["The checks against measurements give mean differences, for r²SCAN+rVV10 unless another method is named. Our marks were set beforehand. A value's is in brackets, and changes between compositions or stresses have to be within 50% of their size, with 80% going the right way.", "The polarisation, against the remanent one of AlScN, AlBN, AlYN, AlGdN, GaScN and ZnMgO films: 7% off on 15 values (mark 10%); the changes are 37% off; 6 of 6 go the right way. This met our marks.", "The steepest slope of a uniform reversal's energy against its polarisation, in stress-free cells, against alloy films' coercive fields: 4.0 times as large on 9 values (mark 50%). This missed our marks. In clamped AlScN it's 6 times. Films switch by nuclei and moving walls.", "That slope's relative changes, against those of coercive fields: the changes are 39% off; 12 of 14 go the right way. This met our marks.", "Barriers have no measured values. Other dopants weren't checked, nor the effects of vacancies.", "VASP's r²SCAN+rVV10 differs by 1% on 6 barriers (of 228 meV per formula unit on average).", "In undoped crystals, on 24 barriers (of 409 meV per formula unit on average), the differences from the RPA are 3% for r²SCAN+rVV10, 4% for r²SCAN, 8% for PBEsol, 4% for LDA and 2% for HSE06.", "The free path is searched twice, the second time harder, and the lower sound one is kept. ", "Our DFT code warns that the Berry phases' mesh is coarse, but 2×2×4 k-points changed 7 polarisations by 0.2% at most.", "Another quasi-random arrangement of the dopants changed 12 uniform barriers by 4% on average, and 19 meV per formula unit at most."], "starting_state": {"r²SCAN+rVV10": {"a_A": 3.129, "c_A": 5.018, "c_over_a": 1.604, "mean_u": 0.3818, "least_and_most_buckling_of_a_column_A": [0.29, 0.72], "volume_per_cation_site_A3": 21.28, "by_element": {"Al": {"coordination": 4.0, "bond_A": 1.895, "bader_charge_e": 2.5}, "Sr": {"coordination": 4.0, "bond_A": 2.334, "bader_charge_e": 1.4}, "Si": {"coordination": 4.0, "bond_A": 1.776, "bader_charge_e": 3.15}, "N": {"coordination": 3.8, "bond_A": 1.888, "bader_charge_e": -2.48}}}, "gap_eV": {"r²SCAN+rVV10": 3.88, "HSE06": 4.68}}, "uniform_reversal": {"by the layered hexagonal structure": {"motion": "Each buckled layer flattens, and buckles the other way.", "barrier_meV_per_formula_unit": {"r²SCAN+rVV10": 287.6, "r²SCAN": 296.6, "PBEsol": 244.6, "LDA": 245.1, "HSE06": 283.1}, "polarisation_uC_per_cm2": {"r²SCAN+rVV10": 132.9, "r²SCAN": 132.7, "PBEsol": 131.9, "LDA": 134.0}, "steepest_slope_as_a_field_there_and_back_MV_per_cm": {"r²SCAN+rVV10": [35.7, 36.5], "r²SCAN": [36.4, 37.1], "PBEsol": [31.0, 31.8], "LDA": [31.6, 32.4]}, "reversed_state's_energy_meV_per_formula_unit": {"r²SCAN+rVV10": 4.4, "r²SCAN": 4.3, "PBEsol": 4.2, "LDA": 4.4}, "r²SCAN+rVV10": {"anions'_mean_travel_against_the_cations_A": 1.189, "effective_charge_of_an_anion_over_that_travel_e": -2.97, "images": {"charge_switched_uC_per_cm2": [0.0, 7.3, 18.9, 36.9, 63.7, 101.5, 152.8, 183.3, 210.6, 232.4, 247.6, 258.3, 265.8], "energy_meV_per_formula_unit": [0.0, 18.7, 72.1, 152.5, 234.3, 280.1, 287.7, 273.9, 222.2, 145.3, 74.4, 24.3, 4.4], "largest_force_left_eV_per_A": 0.06}}, "top": {"r²SCAN+rVV10": {"a_A": 3.311, "c_A": 4.242, "c_over_a": 1.281, "mean_u": 0.5167, "least_and_most_buckling_of_a_column_A": [-0.08, -0.06], "volume_per_cation_site_A3": 20.14, "by_element": {"Al": {"coordination": 4.4, "bond_A": 1.942, "bader_charge_e": 2.52}, "Sr": {"coordination": 4.9, "bond_A": 2.283, "bader_charge_e": 1.35}, "Si": {"coordination": 4.3, "bond_A": 1.85, "bader_charge_e": 3.11}, "N": {"coordination": 4.3, "bond_A": 1.938, "bader_charge_e": -2.5}}}, "gap_eV": {"r²SCAN+rVV10": 3.4, "HSE06": 4.12}}}}, "lowest_free_path_found": {"search": "PET-MAD relaxed 10 paths, towards 1 reversed state. The one that was kept, by its r²SCAN+rVV10 top, began as the route by the layered hexagonal structure, taken by single columns. It has 21 high summits in PET-MAD, of which r²SCAN+rVV10 refined 1.", "barrier_meV_per_formula_unit": {"r²SCAN+rVV10": 90.2, "r²SCAN": 86.0, "PBEsol": 88.4, "LDA": 92.2, "HSE06": 86.5}, "r²SCAN+rVV10": {"barrier_eV_per_cell": 4.33, "barrier_over_the_lowest_uniform_one": 0.31, "columns_at_the_top": {"under a fifth of the way": 8, "on their way": 1, "over four fifths of the way": 15}}, "top": {"r²SCAN+rVV10": {"a_A": 3.137, "c_A": 5.109, "c_over_a": 1.629, "mean_u": 0.5379, "least_and_most_buckling_of_a_column_A": [-0.75, 0.69], "volume_per_cation_site_A3": 21.76, "by_element": {"Al": {"coordination": 3.9, "bond_A": 1.889, "bader_charge_e": 2.5}, "Sr": {"coordination": 4.0, "bond_A": 2.324, "bader_charge_e": 1.41}, "Si": {"coordination": 4.0, "bond_A": 1.778, "bader_charge_e": 3.14}, "N": {"coordination": 3.8, "bond_A": 1.883, "bader_charge_e": -2.48}}}, "gap_eV": {"r²SCAN+rVV10": 3.4, "HSE06": 4.2}}}, "changes": {"from": "AlN, stress-free", "the barrier to uniform reversal by the layered hexagonal structure, in meV per formula unit": {"r²SCAN+rVV10": 61.4, "r²SCAN": 61.8, "PBEsol": 50.1, "LDA": 51.0, "HSE06": 59.5, "methods_agree_on_the_sign": "yes"}, "the barrier on the lowest free path found, in meV per formula unit": {"r²SCAN+rVV10": -4.8, "r²SCAN": -5.4, "PBEsol": -4.1, "LDA": -3.8, "HSE06": -5.5, "methods_agree_on_the_sign": "yes"}, "the polarisation that reverses by the layered hexagonal structure, in μC/cm²": {"r²SCAN+rVV10": -2.1, "r²SCAN": -2.0, "PBEsol": -1.9, "LDA": -2.0, "methods_agree_on_the_sign": "yes"}}, "r²SCAN+rVV10_structure_at_the_top_by_the_layered_hexagonal_structure": {"cell_A": [[9.934, 0.0, 0.0], [0.0, 11.47, 0.0], [0.0, 0.0, 8.483]], "fractional_positions": {"Al": "0.9983 0.0017 0.9689; 0.1645 0.2523 0.9682; 0.9993 0.1682 0.2152; 0.1634 0.4183 0.2127; 0.9963 0.0009 0.4641; 0.1650 0.2581 0.4646; 0.0000 0.1683 0.7180; 0.1609 0.4190 0.7199; 0.9978 0.4994 0.9670; 0.1627 0.7488 0.9681; 0.9968 0.6639 0.2155; 0.1608 0.9140 0.2122; 0.9980 0.5005 0.4648; 0.1582 0.7450 0.4644; 0.9987 0.6641 0.7168; 0.1590 0.9141 0.7210; 0.3310 0.9970 0.9675; 0.5024 0.2442 0.9739; 0.3312 0.1709 0.2099; 0.4993 0.4209 0.2147; 0.5019 0.2510 0.4582; 0.3306 0.1653 0.7238; 0.3298 0.5034 0.9686; 0.5018 0.7466 0.9641; 0.3324 0.6680 0.2142; 0.5057 0.9125 0.2103; 0.5063 0.7427 0.4693; 0.3273 0.6715 0.7188; 0.5052 0.9133 0.7229; 0.6700 0.9979 0.9682; 0.8328 0.2489 0.9676; 0.6692 0.1644 0.2162; 0.8354 0.4156 0.2169; 0.6712 0.9963 0.4647; 0.8331 0.2481 0.4656; 0.6694 0.1586 0.7174; 0.8384 0.4157 0.7159; 0.6736 0.5033 0.9671; 0.8353 0.7524 0.9637; 0.8332 0.9173 0.2169; 0.6741 0.5043 0.4644; 0.8352 0.7530 0.4694; 0.6738 0.6712 0.7159; 0.8368 0.9187 0.7158", "Sr": "0.3340 0.0010 0.4665; 0.5004 0.4144 0.7161", "Si": "0.3282 0.5040 0.4597; 0.6705 0.6677 0.2158", "N": "0.9978 0.0027 0.2218; 0.1626 0.2537 0.2220; 0.0020 0.1685 0.4750; 0.1705 0.4261 0.4697; 0.9978 0.0037 0.7281; 0.1640 0.2543 0.7275; 0.9992 0.1683 0.9746; 0.1660 0.4199 0.9771; 0.9986 0.4998 0.2244; 0.1634 0.7464 0.2224; 0.9949 0.6628 0.4738; 0.1375 0.9010 0.4753; 0.9989 0.4985 0.7244; 0.1624 0.7490 0.7272; 0.9964 0.6649 0.9752; 0.1583 0.9126 0.9757; 0.3342 0.9962 0.1992; 0.5035 0.2498 0.2190; 0.3318 0.1985 0.4753; 0.4955 0.4288 0.4475; 0.3294 0.9945 0.7482; 0.5028 0.2188 0.7321; 0.3292 0.1701 0.9779; 0.5003 0.4223 0.9964; 0.3267 0.5034 0.2328; 0.5103 0.7409 0.2231; 0.3326 0.6619 0.4684; 0.5281 0.8983 0.4782; 0.3054 0.5151 0.7151; 0.5015 0.7423 0.7260; 0.3329 0.6685 0.9788; 0.5059 0.9106 0.9722; 0.6678 0.9983 0.2218; 0.8334 0.2502 0.2264; 0.6671 0.1641 0.4702; 0.8340 0.4142 0.4700; 0.6726 0.9957 0.7282; 0.8316 0.2500 0.7232; 0.6715 0.1635 0.9799; 0.8345 0.4142 0.9792; 0.6742 0.5123 0.2230; 0.8261 0.7468 0.2256; 0.6725 0.6662 0.4643; 0.8351 0.9175 0.4708; 0.6969 0.5159 0.7275; 0.8362 0.7542 0.7233; 0.6705 0.6694 0.9859; 0.8355 0.9151 0.9787"}}, "run_times": ["one route's r²SCAN+rVV10 relaxations and elastic bands in our DFT code, with starts and steps from PET-MAD (96 atoms): 788 s on 8 vCPUs (AMD EPYC 9755).", "a search for paths with PET-MAD, and its r²SCAN+rVV10 saddles in our DFT code, 2 runs (96 atoms): 1,906 to 5,171 s each on 16 vCPUs (Intel Xeon 6975P-C).", "r²SCAN+rVV10 single points in our DFT code, with a search for lower electronic states and Bader charges (96 atoms): 334 s on 8 vCPUs (AMD EPYC 9755).", "the phases, bands and saddle relaxed again in r²SCAN, in our DFT code, with steps from PET-MAD (96 atoms): 293 s on 8 vCPUs (AMD EPYC 9755).", "r²SCAN single points in our DFT code, with a search for lower electronic states (96 atoms): 73 s on 8 vCPUs (AMD EPYC 9755).", "the phases, bands and saddle relaxed again in PBEsol, in our DFT code, with steps from PET-MAD (96 atoms): 460 s on 8 vCPUs (AMD EPYC 9755).", "PBEsol single points in our DFT code, with a search for lower electronic states (96 atoms): 58 s on 8 vCPUs (AMD EPYC 9755).", "the phases, bands and saddle relaxed again in LDA, in our DFT code, with steps from PET-MAD (96 atoms): 397 s on 8 vCPUs (AMD EPYC 9755).", "LDA single points in our DFT code, with a search for lower electronic states (96 atoms): 60 s on 8 vCPUs (AMD EPYC 9755).", "HSE06 single points in our DFT code, with a search for lower electronic states (96 atoms): 30 s on one H100.", "r²SCAN+rVV10 single points in our DFT code, with a search for lower electronic states and Berry phases (96 atoms): 127 s on 8 vCPUs (AMD EPYC 9755).", "r²SCAN single points in our DFT code, with a search for lower electronic states and Berry phases (96 atoms): 156 s on 8 vCPUs (AMD EPYC 9755).", "PBEsol single points in our DFT code, with a search for lower electronic states and Berry phases (96 atoms): 84 s on 8 vCPUs (AMD EPYC 9755).", "LDA single points in our DFT code, with a search for lower electronic states and Berry phases (96 atoms): 72 s on 8 vCPUs (AMD EPYC 9755)."]}